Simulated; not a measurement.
{"step": "CH3CH(CH3)OH* → CH3CH(CH2)OH* + H*", "covered_by": "(EtCp)*, 3 in the cell, or 1.9 a nm²", "abbreviations": {"EtCp": "ethylcyclopentadienyl, C7H9"}, "face": "Ru(0001)", "about": "Part of a network of reactions for the thermal atomic layer deposition of Ru on itself. The slab was cut from the crystal at rev-vdW-DF2's lattice (a = 2.711, c = 4.276 Å), and is 6.4 Å thick, with its lowest 50% of atoms held. In rev-vdW-DF2's tests of this slab with Cl, CO and an adatom, a finer k-mesh than the energies' moved an energy of adsorption by up to 0.01 eV (0.5%), a wider cell (where the site was the same) by 0.01 eV (0.6%), and more held layers by 0.07 eV (3.3%), where the percentages are of those energies' mean size.", "method": "Plane-wave PAW DFT in our DFT code. rev-vdW-DF2 made the structures and vibrations, from starts that learned potentials proposed, and r²SCAN+rVV10, optB88-vdW and RPBE are single points on those structures. optB88-vdW is close kin to rev-vdW-DF2, so their agreement shows little. RPBE has no dispersion, so it binds large fragments too weakly, to the slab and to each other. A star marks what is adsorbed. Energies are electronic, with no zero-point energy unless they say so. PET-MAD ran with D3 dispersion. The slab is Ru100, with its lowest 50 atoms held, in a cell of 1.59 nm² by 25 Å, with a dipole correction. Its k-mesh is 2×2 shifted for structures and 3×3 shifted for energies, which are extrapolated from a Gaussian smearing of 0.2 eV. Each energy had a search for lower electronic states. rev-vdW-DF2's also tested for a magnet, and the other methods have spin only where it found one. In a bond or a structure the slab's atoms are marked (s) and the layer's (l), and z is from the slab's highest atom under the layer alone. Atoms count as bonded within 1.22 times the sum of their covalent radii plus 0.1 Å, and hollows of different stacking aren't told apart. Wavenumbers are with the slab held still, so by the reduced mass the stretch of a bond to one of its atoms is too low, by up to about half where that atom is much the lighter. The layer is held still too, so the stretch of a heavy atom's bond to one of its light atoms can be several times too low. The layer's copies are spectators, and whatever the equation names is added to them. Every structure has that same count, which stay whole on the slab but are arranged anew, and its energy is taken against the layer alone, as its own search arranged it, which needn't be the lowest way. What is added can squeeze the spectators into the rest of a small cell, which can cost more than on a wide face at this coverage. Only a metal atom that is added, bare or in a complex, may bond to spectators, and not if one of its ligands is their like. Any other bond to one counts as another species, and so as another step. Whether such a layer would form, or last at a process's temperature, isn't tested here. Each reactant and product is at its lowest found, in a cell of its own with the whole layer.", "the_layer_alone_in_rev-vdW-DF2": {"copies_by_their_bonds": {"C to 1 Ru (×4); C to 2 Ru": 2, "C to 1 Ru (×5)": 1}}, "search": "The learned potential PET-MAD began 18 scans and 40 guesses with the bonds half made, tried tops in 64 further arrangements of the spectators, and refined the lowest. DFT tried 3 of its lowest paths, and a lower one may exist. Moves between sites, of the spectators too, are taken to be faster than the step.", "known_errors": ["Against 15 barriers of small molecules on Ru, Rh, Ir and NiAl, derived from measurements (three are those of functionals that match molecular beams, one of them RPBE), the mean absolute error was 0.41 eV (46% of the mean size) in rev-vdW-DF2, 0.50 (55%) in r²SCAN+rVV10, 0.35 (39%) in optB88-vdW and 0.16 (18%) in RPBE. On average rev-vdW-DF2 put the 7 from the gas 0.56 eV (77%) too low, the 5 splittings on the surface 0.29 eV (31%) too low and the 3 recombinations 0.28 eV (22%) too high. In rev-vdW-DF2, 29 differences between them of over 0.2 eV (0.87 on average) were 58% off, and 86% had the right sign. So rev-vdW-DF2 missed our pass mark (0.2 eV and 25%, with differences under 50% off and 85% right in sign). RPBE met it. Trends between faces are barely tested. No measured case had a halogen, a precursor or a large ligand, or was on Mo or a silicide.", "That check is of clean faces. Among spectators only two values were checked, water's binding among O on Ru and CO's barrier to burning among O on Rh (with 0.44 of a layer, against the measured 0.5), and the mean absolute error was 0.18 eV (20% of the mean size) in rev-vdW-DF2, 0.33 (37%) in r²SCAN+rVV10, 0.18 (21%) in optB88-vdW and 0.27 (30%) in RPBE. These are too few for a pass.", "A lower arrangement may exist. A fragment that is no step's reactant has seldom had such a start.", "Of 161 random states and tops on covered faces, a search twice as long from another seed found one lower by over 0.1 eV for 29 (18%), by 1.12 eV at most, and only a higher one for 25. It found one for 1 of the 2 that had none.", "In 14 random cases with no spin in the narrower cells, VASP's r²SCAN+rVV10 gave the saddles' heights over their two ends within 0.008 eV of this program's on average (1.0% of their mean size), and 0.04 eV at worst."], "outcome": "The top is a saddle that was converged on DFT's forces, with a negative curvature along its mode. DFT relaxations from its two sides gave the structures before and after it. Those could stop at 0.05 eV/Å, so either may be a shelf and no true minimum.", "top_above_the_reactants_eV": {"covered": {"rev-vdW-DF2": 0.89, "r²SCAN+rVV10": 0.81, "optB88-vdW": 1.04, "RPBE": 1.64, "range": "0.83 eV, 76% of their mean size (0.23 eV without RPBE)"}, "clean": {"rev-vdW-DF2": 0.6, "r²SCAN+rVV10": 0.57, "optB88-vdW": 0.71, "RPBE": 0.86}}, "top_above_the_free_molecule_eV": {"covered": {"rev-vdW-DF2": 0.11, "r²SCAN+rVV10": -0.11, "optB88-vdW": 0.12, "RPBE": 1.94, "range": "2.05 eV, 360% of their mean size (0.23 eV without RPBE)", "signs": "differ"}, "clean": {"rev-vdW-DF2": -0.31, "r²SCAN+rVV10": -0.54, "optB88-vdW": -0.25, "RPBE": 0.84}}, "rise_of_the_top_from_the_clean_face_eV": {"rev-vdW-DF2": 0.42, "r²SCAN+rVV10": 0.43, "optB88-vdW": 0.37, "RPBE": 1.1, "range": "0.73 eV, 126% of their mean size (0.06 eV without RPBE)", "signs": "agree"}, "rates": {"about": "By transition-state theory, at kT/h over the highest in free energy of the top and the two sides, with no tunnelling, diffusion or count of equivalent paths. Where two fragments meet, a constant is per site, and is to be multiplied by both coverages. The adsorbate's atoms vibrate harmonically on a rigid slab, with imaginary modes and those under 50 cm⁻¹ raised to that, which understates the entropy of what is loosely bound. They leave out the layer's own vibrations and the entropy of its arrangements. The products apart have no energy here, so no rise to them is counted.", "°C": [200, 300, 400], "forward": {"rev-vdW-DF2_zero_point_change_to_the_top_eV": -0.16, "rev-vdW-DF2_prefactor_over_the_top_at_300_°C_per_s": "5.7e+11", "log10_rate_constant_per_s": {"rev-vdW-DF2": [3.9, 5.3, 6.3], "r²SCAN+rVV10": [4.7, 6.0, 6.9], "optB88-vdW": [2.3, 4.0, 5.2], "RPBE": [-4.1, -1.3, 0.7], "range": [8.8, 7.3, 6.2], "range_without_RPBE": [2.4, 2.0, 1.7]}}, "from_the_gas": {"about": "Of an ideal gas that is trapped at every collision, and then either leaves or takes this step, on 15 sites a nm². It assumes a free way to where the path begins, which may be a ready hole in the layer, so the real chance may be orders of magnitude lower.", "collisions_per_site_and_s_at_10_Pa": [10000.0, 9500.0, 8700.0], "log10_chance_per_collision_if_the_way_in_is_free": {"rev-vdW-DF2": [-4.9, -4.8, -4.7], "r²SCAN+rVV10": [-2.5, -2.9, -3.1], "optB88-vdW": [-5.0, -4.9, -4.8], "RPBE": [-24.4, -20.9, -18.4], "range": [21.9, 18.0, 15.3], "range_without_RPBE": [2.5, 2.0, 1.7]}}}, "in_rev-vdW-DF2": {"apart": {"CH3CH(CH3)OH*": "O to 1 Ru", "H*": "H to 3 Ru"}, "along_the_path": {"before": {"eV_against_the_top_on_the_structures_mesh": -0.75, "parting_C7–H8_Å": 1.11, "bonded": "O to 1 Ru"}, "top": {"eV_against_the_top_on_the_structures_mesh": 0.0, "parting_C7–H8_Å": 1.51, "bonded": "C to 1 Ru; H to 1 Ru; O to 1 Ru"}, "after": {"eV_against_the_top_on_the_structures_mesh": -0.57, "parting_C7–H8_Å": 2.38, "bonded": "C to 1 Ru; H to 3 Ru; O to 1 Ru"}}, "at_the_top": {"bonds_to_the_slab_Å": {"C7–Ru(s)": [2.34], "H8–Ru(s)": [1.71], "O11–Ru(s)": [2.29]}, "own_bonds_Å": {"C1–C5": 1.52, "C5–C7": 1.51, "C5–O11": 1.46}, "bader_charge_e": -0.2, "bader_charges_e": {"C1": 0.02, "C5": 0.44, "C7": -0.15, "O11": -1.05}, "work_function_eV": {"the_layer_alone": 3.76, "with_it": 3.47}, "wavenumbers_cm-1": "911i 77 97 162 181 196 238 247 351 410 459 489 554 697 798 907 937 1039 1043 1078 1135 1213 1291 1311 1350 1387 1432 1434 1681 2711 2927 2930 2996 3012 3071 3376", "to_the_nearest_spectators_Å": ["H9–H(l) 1.85", "O11–H(l) 2.19", "H6–H(l) 2.24"], "structure_Å": "C1 0.00 0.00 4.16; H2 0.14 0.95 4.69; H3 -0.91 -0.49 4.54; H4 0.86 -0.65 4.37; C5 -0.14 0.24 2.66; H6 -0.27 -0.74 2.14; C7 -1.28 1.16 2.28; H8 -0.92 2.14 1.19; H9 -2.24 0.68 2.47; H10 -1.24 2.06 2.91; O11 1.08 0.85 2.16; H12 1.83 0.20 2.16; Ru(s) -1.60 1.16 -0.04; Ru(s) 1.12 1.11 -0.12; H(l) -3.66 -0.49 2.25; H(l) 1.27 3.02 2.46; H(l) 0.96 -2.57 2.53"}}, "notes": ["Some of the clean face's values are from a cell of another width.", "In RPBE the reactant lies above the free molecule at this structure, so barriers and rates from that state mean little there."], "doubts": ["The barrier to getting through the layer from the gas has no estimate here, and may be what limits this step."], "run_times": ["a search for a fragment's layers with the learned potential PET-MAD (244 atoms): 4,527 s on 16 vCPUs (AMD EPYC).", "anneals by molecular dynamics, and relaxations with a learned potential, and not DFT (148 atoms): 138 s on one shared H100.", "relaxations with a learned potential, and not DFT (148 atoms): 2 s on one shared H100.", "rev-vdW-DF2 relaxation of a slab in our DFT code, 4 runs (148 atoms): 525 to 856 s each on 16 vCPUs (AMD EPYC).", "rev-vdW-DF2 single point on a slab in our DFT code, with a search for lower electronic states, 4 runs (148 to 160 atoms): 71 to 1,171 s each on 16 vCPUs (AMD EPYC, Intel Xeon).", "a search for a fragment's poses with the learned potential PET-MAD (112 atoms): 652 s on 16 vCPUs (Intel Xeon).", "a search for a step's saddles with the learned potential PET-MAD, 2 runs (112 to 160 atoms): 778 to 1,577 s each on 16 vCPUs (AMD EPYC).", "a search for a fragment's poses among spectators with the learned potential PET-MAD (160 atoms): 866 s on 16 vCPUs (AMD EPYC).", "rev-vdW-DF2 search for a saddle and its ends in our DFT code, with the learned potential PET-MAD choosing the steps (160 atoms): 2,433 s on 16 vCPUs (AMD EPYC).", "r²SCAN+rVV10 single point on a slab in our DFT code, with a search for lower electronic states, 2 runs (148 to 160 atoms): 371 to 510 s each on 16 vCPUs (AMD EPYC, Intel Xeon).", "optB88-vdW single point on a slab in our DFT code, with a search for lower electronic states, 2 runs (148 to 160 atoms): 160 to 236 s each on 16 vCPUs (AMD EPYC, Intel Xeon).", "RPBE single point on a slab in our DFT code, with a search for lower electronic states, 2 runs (148 to 160 atoms): 86 to 97 s each on 16 vCPUs (AMD EPYC).", "rev-vdW-DF2 force constants of an adsorbate by finite differences in our DFT code, 2 runs (160 atoms): 1,276 to 1,997 s each on 16 vCPUs (AMD EPYC, Intel Xeon)."]}